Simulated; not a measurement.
{"formula": "MgCdSi2As4", "space_group": "I-4", "property": "point defect", "of": {"defect": "Al on Si's site", "site": ["Si", "2b", 0, 0, 0.5]}, "method": {"name": "r²SCAN supercell at one k-point, searched from several starting structures in PBEsol, corrected for its size, and set against HSE06's band edges", "program": "VASP 6.6.1, with our DFT code for the band edges and the permittivity, and pydefect 0.10.1 for the correction", "known_error": "Twenty-four acceptors' levels were 0.26 eV from measured ones on average, and mostly too deep; formation energies were 0.5 eV off for Schottky and Frenkel pairs, nearly all in halides, and a like calculation of neutral oxygen vacancies was 0.8 eV off."}, "notes": ["Only the nearest neighbours are listed, so longer bonds may be left out.", "The remaining notes are on the crystal's structure and ground state.", "The gap in r²SCAN is typically 20 to 30% too narrow, by our tests."], "values": {"host_band_gap_eV": 1.88, "stable_charges": [0, -1], "transition_levels": [{"charges": "0/-1", "above_valence_band_eV": 0.03, "below_conduction_band_eV": 1.85, "kind": "shallow acceptor"}], "formation_energy_with_fermi_level_at_valence_band_top_eV": {"+1": 1.49, "0": 1.08, "-1": 1.11}, "formation_energy_with_fermi_level_in_mid_gap_eV": 0.17, "growth_for_these_energies": {"favours_the_defect": "most", "chemical_potentials_from_elements_at_0_K_eV": {"Al": -1.19, "Si": -0.29}, "in_equilibrium_with": ["solid CdSiAs₂ from the Materials Project", "solid AlAs from the Materials Project", "solid Mg₃As₂ from the Materials Project", "solid MgAs₄ from the Materials Project"]}}, "structure": {"cell": {"a": 5.913, "c": 10.823}, "sites": [["Mg", "2a", 0, 0, 0], ["Cd", "2c", 0, 0.5, 0.25], ["Si", "2b", 0, 0, 0.5], ["Si", "2d", 0, 0.5, 0.75], ["As", "8g", 0.2114, 0.2535, 0.6229]], "relaxed_in": "r²SCAN", "starting_structure": "a calculated one from the Open Quantum Materials Database"}, "ground_state": {"method": "r²SCAN", "program": "our DFT code", "energy_above_hull_meV_per_atom": 0, "magnetic_order": "none"}, "notes_on_the_results": {"notes": ["Charges from +1 to −1 were calculated, in a supercell of 48 atoms whose images lie 10.8 Å apart. There, at one mean-value k-point, away from Γ, VASP relaxed ten defect structures with PBEsol, and then, with r²SCAN, the best at each charge that the defect held. A relaxation stops, often at its first step in the second functional, once it is predicted to gain under 4 meV more in the first or 8 meV in the second, and that gain is counted. One that runs out of steps may have up to 50 meV left. The size correction (after Kumagai and Oba) uses a static permittivity of 12.0 to 12.3 by axis. Of two sites it is on the one that is lowest at a charge of −1, by 0.00 eV in PBEsol. Its other charges were started only there, and on another site its levels may differ.", "Aligned by the mean electrostatic potential, HSE06's valence-band top lies 0.21 eV below r²SCAN's, and its conduction-band bottom 0.10 eV above r²SCAN's, whose gap is 1.57 eV with the supercell's settings. Unless it is said below, a deep level stays put while those edges move, so its depth changes by that edge's shift.", "The level (0/−1) is shallow: no deeper state of its hole was found by a search that began in PBEsol, and a hydrogen-like model with a calculated band mass of 0.36 free-electron masses binds it by roughly 0.033 eV. No positive state was found to be stable in the gap (though the crossing (+1/−1) lies only 0.19 eV inside the valence band).", "At a charge of −1, it has 4 As at 2.43 Å, where Si had 4 As at 2.36 Å.", "At a charge of +1 it or the atoms near it can rearrange, but the best such structure that was found misses being stable by 0.41 eV where it comes nearest: it has 4 As at 2.35 to 2.49 Å, where Si had 4 As at 2.36 Å, and lies 0.4 Å off the site, and two As have formed a bond of 2.81 Å.", "With the Fermi level less than 0.77 eV below the conduction-band bottom its energy is below zero, so it would form until it had pushed the Fermi level back."]}, "run_times": {"this_property": ["Our DFT code, r²SCAN single point (8 atoms, 4×4×4 k-mesh): 8 s on 4 vCPUs (Intel Xeon 6975P-C).", "Our DFT code, HSE06 single point with band energies (8 atoms, 4×4×4 k-mesh, bands at 4 k-points): 51 s on 16 vCPUs (Intel Xeon).", "Our DFT code, r²SCAN single point with band energies (8 atoms, 5×5×5 k-mesh, bands at 4 k-points): 10 s on 4 vCPUs (Intel Xeon Platinum 8259CL).", "Our DFT code, r²SCAN DFPT Γ-point phonons, permittivity and Born charges with their ground state (8 atoms, 75 k-points, 7×7×7 k-mesh for the density and further k-points of its own for the field's response): 2.8 min on 4 vCPUs (Intel Xeon 6975P-C).", "pydefect, finite-size charge corrections, 10 runs: 2 to 3 s each on 4 vCPUs (AMD EPYC), summing to 26 s.", "Its runs, timed or not, include those on the perfect crystal, and any on an element, but not those behind its hull of competing phases."]}}